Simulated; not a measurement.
{"title": "Selective deposition: HfCp(NMe₂)₃ [(cyclopentadienyl)tris(dimethylamido)hafnium] on a layer of the inhibitor aniline on bare Ru(0001)", "layer": {"each_molecule_binds_by": "aniline → C₆H₆N* + ½ H₂", "molecules_in_the_full_cell": 3, "molecules_per_nm2": 1.9, "note": "The layer is taken as given here, whether or not it would form and last at a process's temperature."}, "notation": "A star marks what is bound to the surface, and an inhibitor's group is written as its formula in square brackets.", "series": [{"series": "Selective deposition: HfCp(NMe₂)₃ [(cyclopentadienyl)tris(dimethylamido)hafnium] on a layer of aniline on each surface", "what_changes": "the surface"}, {"series": "Selective deposition: each precursor on a layer of aniline on bare Ru(0001)", "what_changes": "the precursor"}, {"series": "Selective deposition: HfCp(NMe₂)₃ [(cyclopentadienyl)tris(dimethylamido)hafnium] on a layer of each inhibitor on bare Ru(0001)", "what_changes": "the inhibitor"}], "method": {"slab": "The slab was cut from the bulk crystal, with 4 atomic layers. The lowest 2 are held at the bulk's places. Its pattern was then repeated in a wider cell. Learned potentials proposed the layer's packing. For this record DFT relaxed all but the 50 held atoms of the slab's 139 (Ru₁₀₀C₁₈H₁₈N₃), in a periodic cell of 13.49 by 13.49 Å at 120° (1.57 nm²) that is 27.5 Å high. Those atoms and that height are the full layer's.", "dft": "Plane-wave PAW DFT, with a cutoff of 510 eV (around which the plane waves fade out), a 2×2 mesh of k-points shifted from Γ by 0.5 and 0.5 of a step, Gaussian smearing of 0.2 eV and a dipole correction. Each gas is one molecule in a box, at the same cutoff. Structures were converged on r²SCAN+rVV10's own forces, to 0.05 eV/Å, or at worst 0.1, unless a doubt says otherwise, by our optimiser, in which a learned potential only chooses the next point. Each energy is then a single point with a search for lower electronic states, magnetic ones included. The values in optB88-vdW and rev-vdW-DF2 are such single points on r²SCAN+rVV10's structures, and not those methods' own minima or saddles.", "search": "The structures were proposed by the potential PET-MAD (PET-MAD-S 1.6, learned from r²SCAN without spin), with D3(BJ) added. For binding, the whole precursor was dropped on the layer from up to 32 starts, and the lowest were briefly annealed with the layer. A reaction's own start counts as bound too, unless the potential's way in to it has a hump that would hinder it. A lower start behind such a hump is noted, or listed as a reaction if it binds by over 1.8 eV. Each search's energies count from the lowest, in DFT, of a few forms of the layer alone, among them any lower one that it had itself made. These reactions were searched, unless a note says otherwise: the sort that is fastest on the clean face and up to two others, at the roomiest places that the layer leaves, and the likeliest of a few sorts of attack on the inhibitor. For each, the precursor was lowered into the layer from up to 32 starts, held with its bonds half made, and annealed. The lowest structures were climbed to saddles, or scanned along those bonds. Where the top was low, the precursor was also drawn back out by stages, to look for a higher point on its way in. DFT then converged the best path's top and its products, but didn't follow the path between them. A saddle has a negative curvature in DFT along the reacting bonds, and may have soft unstable motions besides. Where none was reached, the top is a structure that springs held, without the springs' energy, which can lie above or below the true saddle. Where the way in has a top too, the values are for the one whose free energy at 500 K is estimated to be higher, and each rate takes whichever is higher by its own method and temperature. A second learned potential also annealed some of the best structures, and its structure is used where DFT found that clearly lower. A lower pose or path, or another reaction altogether, may exist.", "warnings": "The optimiser's points go through the program's interface for dynamics, which can warn of a trajectory's energy whenever the search jumps to an unrelated structure. A real change of electronic state at a given structure shows against its single point, and is then listed as a doubt.", "states": "All of these are r²SCAN+rVV10's, unless a key names another method. An atom's number is its place in the cell, and a bonded neighbour is any atom within about 1.3 times the sum of the covalent radii, which at a saddle can be a mere contact. Energies count from the surface before the step, with any arriving gas far away. The dipole is the whole cell's, and is positive where its positive end is on top. The room above a site is the mean distance to the inhibitors' nearest heavy atom from points 1.5, 3 and 4.5 Å above it, each counted up to 6 Å. Positions are those of the precursor and the atoms that hold it, with the vacuum along +z.", "rates": "Rates are by transition-state theory, from each named method's energies on r²SCAN+rVV10's structures, with a value for each temperature. The spread is the range of the methods' logarithms. rev-vdW-DF2 and optB88-vdW are close kin, so their agreement shows little. Gases are ideal, with their translation, rigid rotation, symmetry number and spin. Estimated vibrations come from a rule of ours, which turns a gas's rigid motions into soft vibrations and is fitted to calculated ones, so their prefactors are only typical ones. On 919 calculated states, most of them outside that fit, it misses the free energy's thermal part by 12% on average (about 13-fold in a rate at 280 °C), and by far more with bulky ligands, so it's shifted to match a like calculated state where there is one. For a bulky precursor that is bonded or reacting on an insulator's layer, that shift instead comes from fits of ours to how tightly its structure is held, made on about 4,000 calculated states. With each face left out in turn, they miss those states' thermal part by 5% on average (about threefold in a rate at 250 °C). They're less sure in the most crowded states, and at a top that is no saddle. On a conductor's layer the same fits are used, and are less sure, since they were made on insulators. They're corrected there by half of their mean miss on the clean face, for that precursor or else for others. Every site is taken to cover 0.2 nm², to match the calculated one, to ignore its neighbours and to trap each molecule that strikes it while it's empty. Desorption follows from that by detailed balance. “At once” marks a constant over kT/h, about 10¹³ s⁻¹, where this theory fails and no spread is given. A reaction's rate is how fast an unreacted site is converted for good, if that were its only reaction. A product can fall back until its by-product leaves, or until a further step uses it up, which is assumed to take a second. Only the time that a site spends unreacted is counted, so a rate can exceed that step's. An H atom that splits off an arriving molecule on a metal is assumed not to return. The rate includes the wait for a molecule, so it can't exceed the collisions, and methods that all reach that limit may still differ on the barrier. Tunnelling, other conformers and a weakly bound molecule's free gliding are left out, so the spread isn't the whole error. These are single steps on an ideal face, and not rates of growth."}, "known_errors": ["This method's transition states missed our check against measurements: r²SCAN+rVV10 put 18 of 19, mostly of small molecules on silicon and metals, lower against the gas than experiments do, and was off by 0.38 eV on average (76% of their mean size, or 3.7 decades in a rate at 250 °C), and rev-vdW-DF2 by 0.30 eV (59%). A second check judged r²SCAN+rVV10's mean errors by pass marks that we fixed beforehand. Its measurements are mostly of small molecules, and its desorptions mostly of weakly bound ones, near 200 K. The 55 free-energy barriers to desorption from metals were 22% off, mostly too high, which passes, but is no better than guessing one value for all (rev-vdW-DF2 was 30% off, mostly too low, and misses). Without Au and Ag r²SCAN+rVV10's error is 32%, which would miss. The 31 on bare oxides and graphite were 18% off, which passes (rev-vdW-DF2 was 29% off, and misses). The 20 prefactors of desorption were 1.5 decades off, mostly too high, which only just passes, but is no better than guessing one value for all. The 16 free-energy barriers to a first reaction on metals were 26% off, mostly too low, which misses (rev-vdW-DF2 was 26% off, mostly too low, and misses). The 14 free-energy barriers to a layer's decomposition on metals were 51% off, mostly too high, which misses, and is no better than guessing one value for all (rev-vdW-DF2 was 50% off, and misses). The worst was four times too high, in a perfect layer that left its fragments no free site, and 3 more layers gave no value. The 10 chances that a precursor reacts at a collision were 4.2 decades off, too high in 8, which misses, and is no better than guessing one value for all (rev-vdW-DF2 was 4.0 decades off, too high in 8, and misses). About half of those references are our estimates from the dose that saturates a face, whereas the calculation is for its best site. The 12 chances that H₂ or CH₄ reacts at a collision with a metal were 1.6 decades off, too high in 12, which passes (rev-vdW-DF2 was 1.0 decades off, too high in 10, and passes). The 43 full layers' densities were 27% off, which misses. On metals the outcome was right for 42 of 43 molecules that react on heating, and 18 of 27 that leave whole, which misses. Another 5 of its slowest cases hadn't ended. No rate was checked for a precursor of Mo, Ru or Hf, on a native oxide, or for any precursor on a layer.", "The layer is one packing in a small periodic cell, on an ideal slab, and a missing molecule repeats in every cell. A real layer has a range of gaps, and boundaries and dirt, and can spread aside to make room. A co-reactant can also change it, as by hydrolysing a silane's remaining ligands. So these numbers don't say whether a real film grows. No barrier in a layer has been checked against a measurement.", "Forty cases on layers were searched again, from another seed and with twice the effort. In r²SCAN+rVV10, 76 bound states moved by 0.06 eV on average (5% of the binding), and three were lower by 0.2 to 0.9 eV. 126 reactions' tops moved by 0.15 eV (13% of their mean distance from the gas's level): 12 were lower by 0.2 to 1.3 eV, and 14 higher by 0.2 to 1.0. So the fastest rate at 250 °C moved over a hundredfold on 17 of 75 faces. Both searches share their potentials and their rules for sites, and can miss the same path.", "Outside the rates, energies are electronic ones, extrapolated to no smearing, with no zero-point, thermal or entropy terms and no spin–orbit coupling. They hold for this slab and coverage, and the slab's size wasn't varied for this case.", "These are calculated steps on ideal slabs, and no forecast of whether or where a film grows, even where the methods agree. A rule that we built on such steps called 22 of 50 published cases of selective deposition rightly (44%), where always saying “no selectivity” gets 25."], "on_the_full_layer": {"the_layer_alone": {"room_above_the_roomiest_site_Å": 3.2, "work_function_eV": 3.72, "dipole_e_Å": 1.22}, "binding": {"value": {"quantity": "adsorption energy of the whole precursor, which is negative where it binds", "eV": {"r²SCAN+rVV10": -1.16, "optB88-vdW": -1.23, "rev-vdW-DF2": -0.94}, "agreement": "The slab's 3 methods with dispersion agree on the sign, and span 0.29 eV, or 25% of r²SCAN+rVV10's value."}, "held_by": "no bond or hydrogen bond, going by distances", "shortest_distances_Å": {"its H to the face's Ru": 2.74}, "height_of_its_Hf_above_the_undisturbed_layer's_highest_heavy_atom_Å": 3.3, "bader_charge_of_the_bound_molecule_e": -0.03}, "reactions": [{"sort": "scission of one of its C–H bonds", "equation": "HfCp(NMe₂)₃ → C₁₁H₂₂HfN₃* + H*, by C–H scission", "outcome": "DFT converged a saddle, which in the learned potential leads from the whole precursor to the products. On the way in between the inhibitors, the potential found no hump that lay above both its own top of the reaction and a level 1.1 eV under the gas.", "values": [{"quantity": "energy of the saddle, from the layer and the gas apart", "eV": {"r²SCAN+rVV10": -0.6, "optB88-vdW": -0.36, "rev-vdW-DF2": -0.23}, "agreement": "The slab's 3 methods with dispersion agree on the sign, and span 0.37 eV, or 62% of r²SCAN+rVV10's value."}, {"quantity": "barrier, from the bound precursor to the saddle", "eV": {"r²SCAN+rVV10": 0.56, "optB88-vdW": 0.87, "rev-vdW-DF2": 0.71}, "agreement": "The slab's 3 methods with dispersion span 0.31 eV, or 55% of r²SCAN+rVV10's value."}, {"quantity": "that top less the same reaction's on the clean face, each from its own reactants apart, in its own cell and at its own best site, which needn't be the same one", "eV": {"r²SCAN+rVV10": 2.46, "optB88-vdW": 1.81, "rev-vdW-DF2": 2.1}, "agreement": "The slab's 3 methods with dispersion agree on the sign, and span 0.65 eV, or 26% of r²SCAN+rVV10's value."}, {"quantity": "reaction energy with all the products on the surface, from the layer and the gas apart", "eV": {"r²SCAN+rVV10": -1.47, "optB88-vdW": -1.17, "rev-vdW-DF2": -1.05}, "agreement": "The slab's 3 methods with dispersion agree on the sign, and span 0.42 eV, or 29% of r²SCAN+rVV10's value."}], "states": [{"state": "the reaction's top", "energy_eV": -0.6, "lengths_Å": {"C141–H146": 1.47, "H146–Ru97": 1.64, "C141–Ru97": 2.11}, "height_of_its_Hf_above_the_undisturbed_layer's_highest_heavy_atom_Å": 2.5, "bonded_neighbours_Å": {"Ru97": "H146 1.64, C141 2.11, 9 Ru at 2.68 to 2.72", "C141": "C145 1.45, C142 1.45, Ru97 2.11, Hf140 2.82", "H146": "Ru97 1.64"}, "bader_charges_e": {"Ru97": 0.06, "C141": -0.27, "H146": -0.02}, "work_function_eV": 3.27, "dipole_e_Å": 1.6}, {"state": "the products on the surface", "energy_eV": -1.47, "lengths_Å": {"C141–H146": 3.94, "H146–Ru97": 3.28, "C141–Ru97": 2.1}, "height_of_its_Hf_above_the_undisturbed_layer's_highest_heavy_atom_Å": 2.5, "bonded_neighbours_Å": {"Ru97": "C141 2.10, 9 Ru at 2.60 to 2.70", "C141": "C145 1.45, C142 1.45, Ru97 2.10", "H146": "Ru76 1.86, Ru96 1.87, Ru80 1.88"}, "bader_charges_e": {"Ru97": 0.14, "C141": -0.34, "H146": -0.3}, "work_function_eV": 3.31, "dipole_e_Å": 1.57}], "positions_Å": {"the reaction's top": "Ru97 4.06 10.12 12.46; Hf140 3.72 9.99 17.01; C141 3.10 10.53 14.30; C142 2.09 9.76 14.99; C143 1.54 10.53 16.06; C144 2.22 11.77 16.09; C145 3.19 11.76 15.05; H146 4.42 9.93 14.04; H147 1.82 8.74 14.76; H148 0.74 10.24 16.72; H149 2.02 12.59 16.77; H150 3.91 12.54 14.87; C151 6.58 10.07 17.86; N152 5.69 10.41 16.76; C153 6.44 10.97 15.67; H154 7.32 9.31 17.55; H155 7.14 10.95 18.20; H156 6.02 9.67 18.71; H157 7.12 10.23 15.23; H158 5.79 11.32 14.87; H159 7.06 11.83 16.01; C160 2.28 7.28 17.43; N161 3.53 8.00 17.35; C162 4.64 7.12 17.69; H163 2.26 6.41 16.76; H164 2.09 6.90 18.45; H165 1.43 7.93 17.17; H166 4.58 6.79 18.74; H167 4.63 6.22 17.06; H168 5.60 7.62 17.53; C169 3.79 12.03 19.21; N170 3.44 10.66 18.90; C171 2.91 9.97 20.06; H172 2.91 12.62 19.53; H173 4.53 12.08 20.03; H174 4.23 12.53 18.35; H175 2.68 8.94 19.81; H176 1.99 10.45 20.43; H177 3.63 9.97 20.89"}}, {"sort": "scission of its Hf–NMe₂ bond", "equation": "HfCp(NMe₂)₃ → Hf(C₅H₅)(NMe₂)₂* + NMe₂*"}, {"sort": "an attack at the inhibitor's own N–H", "equation": "[C₆H₅N]H* + HfCp(NMe₂)₃ → [C₆H₅N]Hf(C₅H₅)(NMe₂)₂* + HNMe₂"}], "rates": {"celsius": [150, 250, 350], "gas_pressure_Pa": 10, "log10_collisions_with_a_site_per_second": [4.1, 4.1, 4.0], "the_whole_molecule": {"vibrations": "estimated", "entropy_of_adsorption_J_per_mol_K_at_250_C_and_1_bar": -215, "desorption": {"log10_prefactor_per_second_at_250_C": 19.1, "arrhenius_activation_energy_eV_at_250_C": {"r²SCAN+rVV10": 1.05, "rev-vdW-DF2": 0.83, "optB88-vdW": 1.12}, "log10_rate_constant_per_second": {"r²SCAN+rVV10": [6.6, 9.0, 10.6], "rev-vdW-DF2": [9.2, 11.1, 12.4], "optB88-vdW": [5.7, 8.3, 10.0], "spread": [3.5, 2.8, 2.4]}}, "log10_share_of_sites_taken_if_it_did_not_react": {"r²SCAN+rVV10": [-2.5, -5.0, -6.6], "rev-vdW-DF2": [-5.1, -7.1, -8.4], "optB88-vdW": [-1.6, -4.2, -6.0], "spread": [3.5, 2.9, 2.4]}}, "reactions": [{"equation": "HfCp(NMe₂)₃ → C₁₁H₂₂HfN₃* + H*, by C–H scission", "note": "By r²SCAN+rVV10 at 150 °C its H could return within a second, so its rate holds only if that H is carried off.", "vibrations": "estimated", "over_its_transition_state_from_the_bound_molecule": {"log10_prefactor_per_second_at_250_C": 11.9, "arrhenius_activation_energy_eV_at_250_C": {"r²SCAN+rVV10": 0.36, "rev-vdW-DF2": 0.51, "optB88-vdW": 0.67}, "log10_rate_constant_per_second": {"r²SCAN+rVV10": [7.6, 8.4, 8.9], "rev-vdW-DF2": [5.8, 6.9, 7.7], "optB88-vdW": [3.9, 5.4, 6.5], "spread": [3.7, 3.0, 2.4]}}, "log10_reverse_rate_constant_per_second": {"r²SCAN+rVV10": [2.2, 4.3, 5.7], "rev-vdW-DF2": [2.7, 4.7, 6.0], "optB88-vdW": [3.0, 4.9, 6.2], "spread": [0.8, 0.6, 0.5]}, "log10_chance_that_a_colliding_molecule_reacts_before_it_leaves": {"r²SCAN+rVV10": [0.0, -0.7, -1.7], "rev-vdW-DF2": [-3.5, -4.2, -4.7], "optB88-vdW": [-1.9, -2.9, -3.6], "spread": [3.5, 3.5, 3.0]}, "log10_rate_per_site_per_second_if_it_were_the_only_reaction": {"r²SCAN+rVV10": [4.1, 3.3, 2.3], "rev-vdW-DF2": [0.7, -0.1, -0.6], "optB88-vdW": [2.2, 1.2, 0.4], "spread": [3.4, 3.4, 2.9]}}, {"equation": "HfCp(NMe₂)₃ → Hf(C₅H₅)(NMe₂)₂* + NMe₂*"}, {"equation": "[C₆H₅N]H* + HfCp(NMe₂)₃ → [C₆H₅N]Hf(C₅H₅)(NMe₂)₂* + HNMe₂, where the inhibitor's group is in square brackets", "vibrations": "estimated", "over_its_transition_state_from_the_bound_molecule": {"log10_prefactor_per_second_at_250_C": 10.6, "log10_rate_constant_per_second": {"r²SCAN+rVV10": [3.1, 4.6, 5.5], "rev-vdW-DF2": [2.9, 4.4, 5.4], "optB88-vdW": [2.3, 3.9, 5.0], "spread": [0.8, 0.7, 0.5]}}, "log10_rate_per_site_per_second_if_it_were_the_only_reaction": {"r²SCAN+rVV10": [0.6, -0.4, -1.0], "rev-vdW-DF2": [-2.2, -2.7, -3.0], "optB88-vdW": [0.7, -0.3, -1.0], "spread": [2.9, 2.4, 2.0]}}]}}, "on_the_layer_with_one_molecule_missing": {"the_layer_alone": {"room_above_the_roomiest_site_Å": 4.9, "work_function_eV": 4.07, "dipole_e_Å": 0.94}, "binding": {"value": {"quantity": "adsorption energy of the whole precursor, which is negative where it binds", "eV": {"r²SCAN+rVV10": -2.56, "optB88-vdW": -1.83, "rev-vdW-DF2": -1.83}, "agreement": "The slab's 3 methods with dispersion agree on the sign, and span 0.73 eV, or 29% of r²SCAN+rVV10's value."}, "held_by": "bonding of its Hf to the face's Ru and bonding of its N to the face's Ru", "shortest_distances_Å": {"its N to the face's Ru": 2.21, "its Hf to the face's Ru": 2.99}, "height_of_its_Hf_above_the_undisturbed_layer's_highest_heavy_atom_Å": 0.5, "bader_charge_of_the_bound_molecule_e": 0.03}, "reactions": [{"sort": "scission of one of its C–H bonds", "equation": "HfCp(NMe₂)₃ → C₁₁H₂₂HfN₃* + H*, by C–H scission", "outcome": "DFT converged a saddle, which in the learned potential leads from the whole precursor to the products. On the way in between the inhibitors, the potential found no hump that lay above both its own top of the reaction and a level 1.1 eV under the gas.", "values": [{"quantity": "energy of the saddle, from the layer and the gas apart", "eV": {"r²SCAN+rVV10": -2.09, "optB88-vdW": -1.28, "rev-vdW-DF2": -1.37}, "agreement": "The slab's 3 methods with dispersion agree on the sign, and span 0.81 eV, or 39% of r²SCAN+rVV10's value."}, {"quantity": "barrier, from the bound precursor to the saddle", "eV": {"r²SCAN+rVV10": 0.47, "optB88-vdW": 0.55, "rev-vdW-DF2": 0.46}, "agreement": "The slab's 3 methods with dispersion span 0.09 eV, or 19% of r²SCAN+rVV10's value."}, {"quantity": "that top less the same reaction's on the clean face, each from its own reactants apart, in its own cell and at its own best site, which needn't be the same one", "eV": {"r²SCAN+rVV10": 0.96, "optB88-vdW": 0.89, "rev-vdW-DF2": 0.96}, "agreement": "The slab's 3 methods with dispersion agree on the sign, and span 0.07 eV, or 7% of r²SCAN+rVV10's value."}, {"quantity": "reaction energy with all the products on the surface, from the layer and the gas apart", "eV": {"r²SCAN+rVV10": -3.21, "optB88-vdW": -2.29, "rev-vdW-DF2": -2.42}, "agreement": "The slab's 3 methods with dispersion agree on the sign, and span 0.92 eV, or 29% of r²SCAN+rVV10's value."}], "states": [{"state": "the reaction's top", "energy_eV": -2.09, "lengths_Å": {"C147–H152": 1.45, "H152–Ru89": 1.65, "C147–Ru89": 2.31}, "height_of_its_Hf_above_the_undisturbed_layer's_highest_heavy_atom_Å": 0.5, "bonded_neighbours_Å": {"Ru89": "H152 1.65, C147 2.31, 9 Ru at 2.60 to 2.75", "C147": "H150 1.09, H151 1.10, N148 1.46, Ru89 2.31", "H152": "Ru89 1.65"}, "bader_charges_e": {"Ru89": 0.04, "C147": 0.21, "H152": -0.02}, "work_function_eV": 3.16, "dipole_e_Å": 1.7}, {"state": "the products on the surface", "energy_eV": -3.21, "lengths_Å": {"C147–H152": 3.77, "H152–Ru89": 3.32, "C147–Ru89": 2.16}, "height_of_its_Hf_above_the_undisturbed_layer's_highest_heavy_atom_Å": 0.5, "bonded_neighbours_Å": {"Ru89": "C147 2.16, 9 Ru at 2.56 to 2.74", "C147": "H151 1.10, H150 1.12, N148 1.46, Ru89 2.16, Ru90 2.54", "H152": "Ru93 1.88, Ru94 1.90, Ru98 1.91"}, "bader_charges_e": {"Ru89": 0.11, "C147": 0.1, "H152": -0.3}, "work_function_eV": 3.19, "dipole_e_Å": 1.67}], "positions_Å": {"the reaction's top": "Ru76 -1.35 0.74 12.47; Ru81 -2.73 3.15 12.47; Ru85 0.05 3.12 12.43; Ru89 1.29 5.46 12.37; Hf127 -1.31 2.46 14.98; C128 -1.36 1.35 17.38; C129 -0.10 1.98 17.25; C130 -0.32 3.37 17.24; C131 -1.70 3.60 17.31; C132 -2.35 2.34 17.39; H133 -1.52 0.29 17.47; H134 0.86 1.48 17.25; H135 0.43 4.14 17.20; H136 -2.17 4.57 17.36; H137 -3.41 2.17 17.50; C138 -0.27 -0.48 15.07; N139 -1.41 0.31 14.65; C140 -2.61 -0.43 15.03; H141 -0.39 -0.87 16.09; H142 -0.11 -1.38 14.43; H143 0.64 0.10 15.03; H144 -2.67 -1.40 14.48; H145 -2.61 -0.69 16.10; H146 -3.52 0.11 14.78; C147 0.59 5.04 14.53; N148 0.51 3.59 14.49; C149 1.76 3.04 14.98; H150 -0.40 5.50 14.54; H151 1.09 5.36 15.47; H152 1.43 6.05 13.91; H153 1.68 1.97 15.11; H154 2.63 3.24 14.30; H155 2.04 3.49 15.95; C156 -3.30 4.83 15.00; N157 -3.19 3.43 14.62; C158 -4.45 2.79 14.98; H159 -3.72 4.93 16.01; H160 -2.35 5.36 14.94; H161 -4.01 5.37 14.33; H162 -4.73 3.01 16.01; H163 -4.42 1.71 14.83; H164 -5.30 3.16 14.36"}}], "not_searched": ["No further reaction was searched, since in the learned potential the precursor reacts freely with the face itself."], "rates": {"celsius": [150, 250, 350], "gas_pressure_Pa": 10, "log10_collisions_with_a_site_per_second": [4.1, 4.1, 4.0], "the_whole_molecule": {"vibrations": "estimated", "entropy_of_adsorption_J_per_mol_K_at_250_C_and_1_bar": -323, "desorption": {"log10_prefactor_per_second_at_250_C": 24.7, "arrhenius_activation_energy_eV_at_250_C": {"r²SCAN+rVV10": 2.51, "rev-vdW-DF2": 1.78, "optB88-vdW": 1.78}, "log10_rate_constant_per_second": {"r²SCAN+rVV10": [-5.2, 0.5, 4.4], "rev-vdW-DF2": [3.5, 7.6, 10.3], "optB88-vdW": [3.5, 7.6, 10.3], "spread": [8.7, 7.1, 5.9]}}, "log10_share_of_sites_taken_if_it_did_not_react": {"r²SCAN+rVV10": [0.0, 0.0, -0.5], "rev-vdW-DF2": [-0.1, -3.5, -6.3], "optB88-vdW": [-0.1, -3.5, -6.3], "spread": [0.1, 3.5, 5.8]}}, "reactions": [{"equation": "HfCp(NMe₂)₃ → C₁₁H₂₂HfN₃* + H*, by C–H scission", "vibrations": "estimated", "over_its_transition_state_from_the_bound_molecule": {"log10_prefactor_per_second_at_250_C": 13.2, "arrhenius_activation_energy_eV_at_250_C": {"r²SCAN+rVV10": 0.42, "rev-vdW-DF2": 0.41, "optB88-vdW": 0.51}, "log10_rate_constant_per_second": {"r²SCAN+rVV10": [8.2, 9.1, 9.8], "rev-vdW-DF2": [8.3, 9.3, 9.9], "optB88-vdW": [7.2, 8.4, 9.1], "spread": [1.1, 0.9, 0.8]}}, "log10_reverse_rate_constant_per_second": {"r²SCAN+rVV10": [-0.4, 2.2, 4.0], "rev-vdW-DF2": [0.4, 2.8, 4.5], "optB88-vdW": [0.9, 3.2, 4.8], "spread": [1.3, 1.0, 0.8]}, "log10_chance_that_a_colliding_molecule_reacts_before_it_leaves": {"r²SCAN+rVV10": [0.0, 0.0, 0.0], "rev-vdW-DF2": [0.0, 0.0, -0.5], "optB88-vdW": [0.0, -0.1, -1.2], "spread": [0.0, 0.1, 1.2]}, "log10_rate_per_site_per_second": {"r²SCAN+rVV10": [4.1, 4.1, 4.0], "rev-vdW-DF2": [4.1, 4.1, 3.5], "optB88-vdW": [4.1, 4.0, 2.9], "spread": [0.0, 0.1, 1.1]}}]}}, "run_times": ["annealing of the layer with the learned potential PET-MAD and D3(BJ), 2 runs (126 to 139 atoms): 431 to 497 s each on 16 vCPUs (AMD EPYC).", "search for the precursor's poses on the layer with the learned potential PET-MAD and D3(BJ), 2 runs (164 to 177 atoms): 954 to 968 s each on 16 vCPUs (AMD EPYC).", "search for the precursor's reaction in the layer with the learned potential PET-MAD and D3(BJ), 4 runs (164 to 177 atoms): 2,788 to 4,590 s each on 16 vCPUs (AMD EPYC).", "r²SCAN+rVV10 relaxation of a molecule in the DFT code, with the learned potential PET-MAD choosing the steps (38 atoms): 99 s on 16 vCPUs (AMD EPYC).", "r²SCAN+rVV10 single point of a molecule in the DFT code, with a search for lower electronic states (38 atoms): 65 s on 16 vCPUs (AMD EPYC).", "r²SCAN+rVV10 relaxation, with the learned potential PET-MAD choosing the steps, 17 runs (126 to 177 atoms): 83 to 1,323 s each on 16 vCPUs (AMD EPYC, Intel Xeon).", "anneals by molecular dynamics, and relaxations with a learned potential, and not DFT, 9 runs (164 to 177 atoms): 133 to 230 s each on one shared H100.", "r²SCAN+rVV10 single point, with a search for lower electronic states, 13 runs (126 to 177 atoms): 2,151 to 4,026 s each on 16 vCPUs (AMD EPYC, Intel Xeon).", "r²SCAN+rVV10 search for a saddle in the DFT code, with the learned potential PET-MAD choosing the steps, 8 runs (164 to 177 atoms): 592 to 3,018 s each on 16 vCPUs (AMD EPYC).", "r²SCAN+rVV10 relaxation of a molecule in the DFT code, with the learned potential PET-MAD choosing the steps (10 atoms): 28 s on 8 vCPUs (AMD EPYC).", "r²SCAN+rVV10 single point of a molecule in the DFT code, with a search for lower electronic states (10 atoms): 24 s on 8 vCPUs (AMD EPYC).", "rev-vdW-DF2 single point, with a search for lower electronic states, 13 runs (126 to 177 atoms): 823 to 1,429 s each on 16 vCPUs (AMD EPYC).", "optB88-vdW single point, with a search for lower electronic states, 13 runs (126 to 177 atoms): 780 to 3,174 s each on 16 vCPUs (AMD EPYC, Intel Xeon).", "rev-vdW-DF2 single point of a molecule in the DFT code, with a search for lower electronic states (38 atoms): 35 s on 16 vCPUs (AMD EPYC).", "optB88-vdW single point of a molecule in the DFT code, with a search for lower electronic states (38 atoms): 25 s on 16 vCPUs (AMD EPYC).", "rev-vdW-DF2 single point of a molecule in the DFT code, with a search for lower electronic states (10 atoms): 25 s on 8 vCPUs (Intel Xeon).", "optB88-vdW single point of a molecule in the DFT code, with a search for lower electronic states (10 atoms): 25 s on 8 vCPUs (Intel Xeon)."]}